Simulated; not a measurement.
{"formula": "Na2Ni(SeO4)2", "space_group": "P-1", "property": "magnetic ground state among collinear orders", "method": {"name": "r²SCAN+U (U = 2.4 eV on Ni)", "program": "dft", "known_error": "On oxides and halides with a U in our tests, it told rightly whether a magnet has a net moment or is an antiferromagnet in 158 of 184, missed measured ordered moments by 0.3 μB on average, and gave an order to 10 of 11 that really have none. Its competing phases and elements may have used any of our builds. Put on one zero, their energies agreed within 0.13 meV per atom in nine of ten, but about one magnetic run in fifty ended in another state."}, "notes": ["The moments are spins alone, and a site's is that within a sphere whose radius is about 0.4 of its atom's shortest bond.", "A label such as O2 counts that element's sites, in the structure's order.", "In our tests on oxides of divalent Mn or Ni, the gap in r²SCAN with a U was mostly too narrow, by up to 1.8 eV."], "caution": "Some of these results are doubtful; see the notes after them.", "values": {"magnetic_order": "ferromagnetic", "kind_of_order_is_decided_in_this_method": false, "net_moment_μB_per_formula_unit": 2.0, "magnetisation_T": 0.13, "site_moments_μB": {"Ni": 1.7, "O2": 0.03, "O4": 0.03}, "list_of_orders": [{"order": "spins opposed in all of the Ni–Ni pairs at 4.81 Å, all at 5.92 Å and none at 6.93 Å", "energy_meV_per_magnetic_atom": -0.2}, {"order": "spins opposed in all of the Ni–Ni pairs at 4.81 Å, all at 5.92 Å and all at 6.93 Å", "energy_meV_per_magnetic_atom": -0.1}, {"order": "spins opposed in all of the Ni–Ni pairs at 4.81 Å, none at 5.92 Å and none at 6.93 Å", "energy_meV_per_magnetic_atom": -0.1}, {"order": "spins opposed in all of the Ni–Ni pairs at 4.81 Å, none at 5.92 Å and all at 6.93 Å", "energy_meV_per_magnetic_atom": -0.1}, {"order": "parallel spins", "energy_meV_per_magnetic_atom": 0}]}, "structure": {"cell": {"a": 4.812, "b": 5.92, "c": 6.931, "alpha": 68.85, "beta": 78.25, "gamma": 73.4}, "sites": [["Na", "2i", 0.2726, 0.2577, 0.3461], ["Ni", "1a", 0, 0, 0], ["Se", "2i", 0.3765, 0.3182, 0.7983], ["O", "2i", 0.255, 0.6008, 0.6498], ["O", "2i", 0.1893, 0.2452, 0.033], ["O", "2i", 0.283, 0.7019, 0.174], ["O", "2i", 0.3303, 0.1034, 0.712]], "relaxed_in": "r²SCAN+U (U = 2.4 eV on Ni)", "starting_structure": "a calculated one from the Open Quantum Materials Database"}, "ground_state": {"method": "r²SCAN+U", "program": "dft", "energy_above_hull_meV_per_atom": 29}, "notes_on_the_results": {"notes": ["By their coarse meshes of k-points, the list's energies can be several meV off.", "The lowest orders that were compared lie within 1 meV per magnetic atom of each other, so in this method the crystal would order only below about 10 K, if at all, unless other pairs of spins couple more strongly.", "The crystal's relaxation moved far from the starting structure.", "The magnetic order is undecided, since the lowest states are too close to rank with confidence. One of them has opposed spins and no net moment, and the values are for another.", "No state is clearly lower than this one, of those found from 13 collinear starts. The list's distances and energies, per Ni, are from rougher runs with fewer k-points, on the structure relaxed from parallel spins. With the full k-points, and relaxed only where that promised a gain, the best other state lies 0.2 meV per Ni lower. That is so slight that parallel spins are shown by convention. In the rougher runs, an opposed order at 0.0 meV per Ni has a gap in r²SCAN+U that is 0.06 eV wider than parallel spins'. The list leaves out further states, from 0.0 up."]}}